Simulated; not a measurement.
{"formula": "Bi3AlTe6", "space_group": "Cmc2_1", "property": "orbital make-up of the electronic states", "method": {"name": "r²SCAN+rVV10, with Löwdin's projections of the states", "program": "our DFT code", "known_error": "In our tests on 61 crystals, our DFT code and VASP agreed within 0.05 eV on a centre and 1 point on a share nine times in ten, but another choice of orbitals often changes a share by 10 to 60% of itself, and typically moves a centre by 0.1 eV, or by 0.3 for an early metal's d and 0.7 for a metal's p."}, "notes": ["Our DFT code projects the states on free atoms' orbitals, made orthogonal by Löwdin's method, and our own script averages over energy, so counts and shares are approximate.", "A shell's centre is the mean energy of the middle 80% of its filled states, over all its element's atoms, and its marks are the means around their 10% and 90% points. Its count includes its share of the bonds, so a formally empty shell has one too.", "Energies are from the valence-band top, and states are counted down to −17 eV. A shell may have gaps between its marks, so its centre is a mean and needn't be a level. Weight in a distant band can pull a mark far out, and the centre too.", "The shares of the highest filled and the lowest empty state are means over any states that are degenerate with them. Those within 0.3 eV can differ, since a flatter band nearby can outweigh that state.", "The rest of the states lies in shells that aren't named, such as most elements' outer s, or in no orbital, as between the atoms.", "These states are calculated without spin–orbit coupling, which would split Bi 6p and Te 5p, and could mix or swap the make-up of the band edges.", "The remaining notes are on the crystal's structure and ground state.", "The ground state's band edges weren't searched for again with spin–orbit coupling, so its gap with that may be too wide. The ground state's two gaps alone don't show whether spin–orbit coupling has inverted the bands.", "Without spin–orbit coupling, the gap in r²SCAN+rVV10 of a compound of Pb, Bi or Po can be far wider than the real one, as it is in PbTe and Bi₂Te₃.", "With spin–orbit coupling a gap in r²SCAN+rVV10 is usually too narrow, unless the bands are inverted, so it needn't be nearer the real one than the gap without."], "caution": "The crystal's structure or ground state is in some doubt; see the notes after the results.", "structure": {"cell": {"a": 12.323, "b": 15.291, "c": 7.271}, "sites": [["Bi", "4a", 0, 0.088, 0], ["Bi", "8b", 0.1811, 0.3942, 0.1248], ["Al", "4a", 0, 0.3026, 0.674], ["Te", "4a", 0, 0.2766, 0.3225], ["Te", "4a", 0, 0.4574, 0.8322], ["Te", "8b", 0.1676, 0.0386, 0.3112], ["Te", "8b", 0.1655, 0.2299, 0.8469]], "relaxed_in": "r²SCAN+rVV10", "starting_structure": "a guess, made by putting other elements into a known structure and scaling its cell"}, "values": {"filled_shells": {"Bi 6s": {"electrons_per_atom": 2.0, "centre_eV": -10.77, "lower_mark_eV": -12.6, "upper_mark_eV": -4.9}, "Bi 6p": {"electrons_per_atom": 2.5, "centre_eV": null, "lower_mark_eV": null, "upper_mark_eV": -1.5}, "Al 3p": {"electrons_per_atom": 1.9, "centre_eV": null, "lower_mark_eV": null, "upper_mark_eV": -1.4}, "Te 5s": {"electrons_per_atom": 1.8, "centre_eV": -10.65, "lower_mark_eV": -12.3, "upper_mark_eV": -7.2}, "Te 5p": {"electrons_per_atom": 4.4, "centre_eV": -2.13, "lower_mark_eV": -4.7, "upper_mark_eV": -0.5}}, "shares_within_0.3_eV_of_the_valence_band_top_percent": {"Te 5p": 91, "Bi 6p": 3, "Bi 6s": 3, "Al 3p": 1, "the rest": 2}, "shares_within_0.3_eV_of_the_conduction_band_bottom_percent": {"Bi 6p": 60, "Te 5p": 22, "Te 5s": 10, "Al 3p": 2, "the rest": 5}, "shares_of_the_highest_filled_state_percent": {"Te 5p": 93, "Bi 6p": 3, "Bi 6s": 2, "the rest": 1}, "shares_of_the_lowest_empty_state_percent": {"Bi 6p": 65, "Te 5p": 14, "Te 5s": 11, "Al 3p": 4, "the rest": 6}}, "ground_state": {"method": "r²SCAN+rVV10", "program": "our DFT code", "energy_above_hull_meV_per_atom": 106, "magnetic_order": "none"}, "notes_on_the_results": {"notes": ["Part of Bi 6p lies far down, among the s bands, which pull its lower mark down to −8.6 eV, and can pull its centre too, which comes out at −3.45 eV, so neither is given as a value.", "Part of Al 3p lies far down, among the s bands, which pull its lower mark down to −11.4 eV, and can pull its centre too, which comes out at −4.91 eV, so neither is given as a value.", "The remaining notes are on the crystal's structure and ground state.", "The crystal's relaxation moved far from the starting structure."]}, "run_times": {"this_property": ["Our DFT code, r²SCAN+rVV10 single point with density of states (20 atoms, 36 k-points, 288-point k-mesh for the density of states): 2.2 min on 16 vCPUs (AMD EPYC)."]}}